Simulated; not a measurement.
{"formula": "K2Sc2PuS6", "space_group": "C2/m", "property": "refractive index and optical absorption", "method": {"name": "r²SCAN+rVV10 by independent particles, moved to HSE06's gap, without excitons, local fields, phonons or spin–orbit coupling", "program": "dft", "known_error": "We have no test on magnets, and in our tests on 54 other crystals with direct gaps over 1.2 eV, it missed the refractive index measured below the gap by 3% on average."}, "notes": ["Spin–orbit coupling, which is left out, splits a partly filled f shell, and may change the gap and this spectrum markedly.", "The onsets share the error of HSE06's gap. We have no test on such magnets, and in our tests on four magnetic dioxides of actinides HSE06 missed the measured gap by 0.3 eV on average.", "The remaining notes are on the crystal's structure and ground state.", "A partly filled 5f shell has several states in r²SCAN, and a calculation can end in one that is up to 0.1 eV per atom above the lowest, with another gap and another ranking of the magnetic orders.", "r²SCAN puts the filled 5f levels of plutonium too high and the empty ones too low, so the real gap may be much wider than r²SCAN's.", "r²SCAN+rVV10 can choose the wrong magnetic order, or give one to a crystal that really has none."], "caution": "Some of these results are doubtful; see the notes after them.", "structure": {"cell": {"a": 6.597, "b": 11.556, "c": 7.71, "beta": 106.75}, "sites": [["K", "4g", 0, 0.1657, 0], ["Sc", "4h", 0, 0.3331, 0.5], ["Pu", "2c", 0, 0, 0.5], ["S", "4i", 0.2778, 0, 0.3068], ["S", "8j", 0.2336, 0.1718, 0.6923]], "relaxed_in": "r²SCAN+rVV10", "starting_structure": "a calculated one from the Alexandria database"}, "values": {"refractive_index_at_long_wavelengths": 2.25, "electronic_permittivity": 5.08, "refractive_index_at_589_nm": 2.49, "refractive_index_at_589_nm_by_polarisation": {"perpendicular to the ab plane": 2.16, "at 30° from a": 2.52, "at 30° from b": 2.74}, "birefringence_at_long_wavelengths": 0.285, "birefringence_at_589_nm": 0.58, "abbe_number": null, "onset_of_direct_absorption_at_1_per_μm_eV": 2.17, "onset_above_band_gap_eV": 0.22, "onset_of_direct_absorption_at_10_per_μm_eV": 3.32, "direct_absorption_at_589_nm_per_μm": 0, "efficiency_of_an_ideal_solar_cell_0.5_μm_thick_by_direct_absorption_percent": 15.7}, "ground_state": {"method": "r²SCAN+rVV10", "program": "dft", "energy_above_hull_meV_per_atom": 20, "magnetic_order": "ferromagnetic", "kind_of_order_is_decided_in_this_method": false}, "notes_on_the_results": {"notes": ["Every transition is moved up by 1.29 eV, which makes the least direct gap 2.17 eV, as in HSE06. The band gap in HSE06 is 1.95 eV, and without phonons nothing is absorbed between the two.", "The transition across r²SCAN+rVV10's least direct gap, at Γ, is forbidden or nearly so: its Kane energy 2|p|²/m is under 0.01 eV. The first transition at that point whose mean Kane energy is 1 eV or more lies 2.36 eV higher.", "Some polarisation reaches 1 per μm at 2.17 eV, and at 3.01 eV all of them do, a spread of 0.84 eV. The first polarisation lies at 28° from b and the last nearly perpendicular to the ab plane, 87° apart.", "Up to 9 eV, the mean ε₂, smoothed by 0.1 eV, has peaks of 0.71 at 2.3 eV, 0.92 at 2.9 eV, 6.0 at 4.8 eV and 5.9 at 6.6 eV.", "The mean index rises by 0.1234 from 656 to 486 nm, for an Abbe number of 12.1, which doesn't count, since the crystal absorbs at or near those wavelengths.", "Sunlight (AM1.5G) offers 15.8 mA/cm² above the band gap of 1.95 eV, of which a film 500 nm thick on a mirror, with no reflection at its front, absorbs 10.4 by direct transitions. With only the radiative loss of a perfect absorber with that gap, a film's efficiency would be 15.7%. That is as uncertain as the absorption near the edge.", "The shift exceeds the gap that it corrects, so the strength of the absorption near the edge is uncertain. Where that absorption is strong, the index is uncertain too, even at long wavelengths. In a magnet one shift for all transitions is crude, and those within an ion's own shell, which colour many such crystals, are missing. Its magnetic order, with its orbitals, has less symmetry than the given structure, and so adds to any difference between polarisations. Domains, or warmth, would average that part out. With Pu, spin–orbit coupling could lower the edge by anything from almost nothing to about 1.2 eV, and no value from this spectrum is corrected for that. If p, d or f levels of Pu form a band edge, spin–orbit coupling mixes them, which can brighten a weak or forbidden transition, though not one that parity forbids, and can shrink the spread between polarisations. r²SCAN+rVV10 misplaces the f levels of Pu, so the transitions from or to them are unreliable.", "The remaining notes are on the crystal's structure and ground state.", "The ground state's moments on plutonium are the spins alone, without the orbital moments that spin–orbit coupling brings. The real moments on plutonium, and their order, may be quite different, or they may vanish.", "The magnetic order is undecided, since the lowest states are too close to rank with confidence.", "The gap depends on the order: in r²SCAN+rVV10 and on the same k-points, another state, with opposed spins and no net moment, has a gap that is 0.16 eV wider.", "A distortion to a lower symmetry strains the crystal by up to 0.5% and shifts atoms by up to 0.01 Å, which is averaged out in the structure that is given."]}, "run_times": {"this_property": ["HSE06 single point with band energies, 2 runs (11 atoms, 36 k-points, bands at 7 k-points, spin-polarised): 9.8 to 12 min each on 16 vCPUs (Intel Xeon).", "PBEsol+U single point, 2 runs (11 atoms, 12 k-points, spin-polarised): 9 to 48 s each on 4 vCPUs (Intel Xeon).", "PBEsol+U search for the lowest filling of the orbitals (11 atoms, 12 k-points, spin-polarised, light settings): 90 s on 4 vCPUs (Intel Xeon).", "r²SCAN+rVV10 single point with independent-particle optics, 2 runs (11 atoms, 160 k-points, spin-polarised): 3.5 min (1 k-point for the optics, 39 empty bands) and 15 min (74 empty bands, k·p interpolation between the k-points) on 16 vCPUs (Intel Xeon).", "Together these used 11 vCPU-hours."]}}